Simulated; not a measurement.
{"stack_from_the_bottom_up": "RuAl(110) | about 3 Cl atoms per nm² | RuAl(110)", "subject": "The electrical resistance and the adhesion of a join that holds foreign atoms, such as an etch, a precursor or the air leaves, as at the floor of a via in a chip's wiring.", "series": ["Conductors on both sides of about 3 Cl atoms per nm² (what changes is the conductor)", "Cl between two crystals of RuAl(110) (what changes is its amount)", "About 3 foreign atoms per nm² between two crystals of RuAl(110) (what changes is their element)"], "method": {"structure": "Plane-wave PAW r²SCAN in our DFT code, at 0 K, with a smooth cutoff centred on 450 eV and no spin–orbit coupling. The slab has 100 atoms and 63 Å², with vacuum beyond it and a dipole correction. Its crystals share one plane lattice, at which each bulk was relaxed along the normal. Each lead's outer planes keep that bulk's spacing, and the upper ones move as one block. The rest was relaxed with 12 k-points in the plane and 0.2 eV of Gaussian smearing, without spin.", "search": "The learned potentials PET-MAD-XS and PET-MAD proposed forms, in 990 relaxations and short anneals. Those varied each crystal's translation and twin, the foreign atoms' places, those of a compound's unlike atoms, and the number of each lead's atoms at its face (by whole formula units), which come from or go to its bulk. 3 of 4 independent searches ended within 0.01 J/m² of PET-MAD's lowest. r²SCAN relaxed 12 forms, and the lowest that kept both leads' crystals whole is given, whose start PET-MAD had put 0.03 J/m² over its own. The faces, their orientation and the repeat were chosen, and the foreign atoms were kept at the join and from forming a gas's molecules, so their loss wasn't tried.", "resistance": "Landauer transmission at zero bias between two semi-infinite perfect crystals, from plane-wave PAW DFT in our DFT code, in r²SCAN, PBEsol and LAK (the meta-GGA of Lebeda, Aschebrock and Kümmel), all on one structure. The junction's potential comes from a slab of 200 atoms, with about 15 Å or more of each crystal, k-points that span 38 Å or more, a Gaussian smearing of 0.1 eV and no search for lower electronic states. Each crystal's potential comes from a bulk run of its own. The plane waves fade out smoothly around 450 eV in r²SCAN, 390 eV in PBEsol and 570 eV in LAK. The conductance per area, G, is averaged over the electrons' energies at 300 K, with the atoms at rest, and is summed over 86 inequivalent k-points in r²SCAN, on a fixed mesh of 14×12. With G₁ and G₂ the perfect crystals' ballistic conductances, the specific resistance is 1/G − (1/G₁ + 1/G₂)/2, a formula that takes the arriving electrons' directions to be randomised. 1 fΩ m² is 10⁻¹⁵ Ω m².", "adhesion": "The work of separation is the least that was found for a cut at the join, with the foreign atoms free to take any place on either face, so a fast crack may need more. The leads' atoms only relax after each such move, though that can rebuild a face. None comes from or goes to the bulk on parting, so the faces keep any vacancies of the join. The potentials relaxed 755 partings, and r²SCAN their best 6. Those came from two independent searches, whose works agreed within 0.01 J/m². They tried other places for the foreign atoms only in cuts that ran among them or within about a plane of the nearest, though then from any depth, and only relaxed the other cuts. Each half keeps the stack's plane lattice, and was shaken and relaxed by r²SCAN, with no other search for reconstructions. The energies are single points with 26 k-points and 0.15 eV of smearing, extrapolated to none, each with a search for lower electronic states, which tries other magnetic orders in r²SCAN only. PBEsol and RPBE use r²SCAN's structures, scaled evenly to their own mean volume of the two leads."}, "checks_and_errors": {"resistance": "This method missed its lab check. On sharp joins of 27 pairs of elemental metals, the main method differed from the resistances measured in cold, mostly sputtered multilayers by a factor of 1.8 on average, with 16 too high, and several off by over threefold. A magnet counted by a quarter of the sum of its two spins' resistances. Without the 4 pairs that mix most in those samples the mean factor was 1.6. Where two pairs' measurements differ by over 75%, it ordered them rightly 83% of the time. Through a layer of h-BN it was many orders of magnitude under the one measurement, whose transferred sheet may not have been in clean contact. We found no usable measurement for a conducting liner, a residue or a compound's join. As a second code, SIESTA with TBtrans repeated 88 of our smaller junctions in PBEsol, on the same structures and by the same formula. Of those, 53 had a liner or residue, and 81 were drawn at random. It gave no result on 2 more. It hadn't finished 2 more. Our DFT code's whole resistance differed from SIESTA's by a median 1.9%, and by at most 17%.", "adhesion": "Works of adhesion missed our lab check, on 12 similar pairs, nearly all with Cu. Clean cells at 0 K differed from the measurements, most of which were made hot, by 99% of their size on average (10 too high).", "our_tests_of_these_stacks": "In 12 stacks, longer leads with refined k-points moved the resistance by under 4%, but by 9% through graphene. In eight, denser k-points moved the work by under 1%. The structure is far less sure. Nearly tied forms have differed twofold in resistance. In ten such joins a repeat of 1.6 to 2 times the area, with nearly the same amount, changed the resistance by a median 11% and by up to 33%. It changed the work by a median 11% and by up to 43%, except that the weakest join's doubled. Those changes include any misses of the searches. In 12 drawn at random, a search of twice the effort from another seed ended over 0.01 J/m² lower twice and higher twice, by up to 0.09 J/m² (about 4% of a typical work). ", "limits": "A join with foreign atoms is in the lowest form that was found with the conductors' faces free to rearrange, and not as a process would leave it. Leads of one conductor are aligned or twinned, so their clean join has no ordinary grain boundary and little or no resistance, whereas two conductors' has its own. The repeat is too small for wide islands. Semilocal functionals can make an oxide or a halide conduct too well."}, "layers_in_r²SCAN": {"lower RuAl": {"crystal": "CsCl type", "surface_cells": 5, "principal_strains_in_the_plane_percent": [0.0, 0.0], "strain_along_the_normal_percent": 0.0}, "Cl": {"atoms": {"Cl": 2}, "atoms_per_nm2": 3.2, "range_of_their_heights_A": 0.93}, "upper RuAl": {"crystal": "CsCl type", "surface_cells": 5, "principal_strains_in_the_plane_percent": [0.0, 0.0], "strain_along_the_normal_percent": 0.0, "least_angle_between_its_closest_rows_and_those_of_the_crystal_below_deg": 0}, "the_conductor's_atoms_at_the_join_beyond_two_perfect_faces": -2}, "resistance": {"by_method": {"r²SCAN": {"specific_resistance_fOhm_m2": 0.828, "conductance_per_fOhm_m2": 0.6394, "perfect_crystal's_ballistic_conductance_per_fOhm_m2": 1.36, "percent_of_channels_reflected": 52.9, "change_in_the_resistance_on_every_other_k_point_percent": -0.2}, "PBEsol": {"specific_resistance_fOhm_m2": 0.757, "conductance_per_fOhm_m2": 0.6711, "perfect_crystal's_ballistic_conductance_per_fOhm_m2": 1.36, "percent_of_channels_reflected": 50.8, "change_in_the_resistance_on_every_other_k_point_percent": 0.3}, "LAK": {"specific_resistance_fOhm_m2": 0.895, "conductance_per_fOhm_m2": 0.6123, "perfect_crystal's_ballistic_conductance_per_fOhm_m2": 1.35, "percent_of_channels_reflected": 54.8, "change_in_the_resistance_on_every_other_k_point_percent": -0.2}}, "range_across_methods_as_percent_of_their_mean": 16.7, "what_it_adds_to_a_via_of_10_by_10_nm_in_r²SCAN_ohm": 8.28}, "adhesion": {"the weakest cut": {"work_of_separation_J_m2": {"r²SCAN": 2.86, "PBEsol": 3.26, "RPBE": 2.22}, "Cl_atoms_on_each_half": {"lower": 2, "upper": 0}, "outer_layers_of_each_relaxed_half_ending_at_its_face": {"lower": "5 Al + 5 Ru / 4 Al + 4 Ru / 2 Cl", "upper": "5 Al + 5 Ru / 5 Al + 5 Ru / 5 Al + 5 Ru"}, "work_functions_of_the_parted_faces_in_r²SCAN_eV": {"lower half": 4.98, "upper half": 4.76}}}, "other_low_forms": [{"r²SCAN_energy_over_the_given_form_J_m2": 0.014, "r²SCAN_specific_resistance_fOhm_m2": 0.936}], "with_copper_for_comparison": {"Cu(111) | about 3 Cl atoms per nm² | Cu(111)": {"specific_resistance_fOhm_m2": {"r²SCAN": 0.393, "PBEsol": 0.374, "LAK": 0.411}, "work_of_separation_J_m2": {"r²SCAN": 1.85, "PBEsol": 2.05, "RPBE": 1.1}}}, "bonds_and_charges_in_r²SCAN": {"Cl": {"its_atoms": {"Cl": {"atoms": 2, "mean_bader_charge_e": -0.71, "mean_hirshfeld_moment_muB": 0.0}}, "their_neighbours": {"Cl-Al": {"shortest_A": 2.28, "within_2.68_A": {"for_each_atom": 1.5, "mean_A": 2.54}}, "Cl-Cl": {"shortest_A": 2.76}, "Cl-Ru": {"shortest_A": 2.27, "within_2.96_A": {"for_each_atom": 4.5, "mean_A": 2.53}}}, "the_leads'_atoms_within_its_range_of_heights": {"Ru": {"atoms": 4, "mean_bader_charge_e": -1.79, "mean_hirshfeld_moment_muB": 0.0}, "Al": {"atoms": 4, "mean_bader_charge_e": 2.04, "mean_hirshfeld_moment_muB": 0.0}}, "the_leads'_atoms_that_it_touches_beyond_that_range": {"Al": {"atoms": 2, "mean_bader_charge_e": 2.12, "mean_hirshfeld_moment_muB": 0.0}, "Ru": {"atoms": 5, "mean_bader_charge_e": -1.7, "mean_hirshfeld_moment_muB": 0.0}}}, "the leads' deeper relaxed planes": {"lower RuAl": {"Al": {"atoms": 10, "mean_bader_charge_e": 2.13, "mean_hirshfeld_moment_muB": 0.0}, "Ru": {"atoms": 10, "mean_bader_charge_e": -2.15, "mean_hirshfeld_moment_muB": 0.0}}, "upper RuAl": {"Ru": {"atoms": 8, "mean_bader_charge_e": -2.22, "mean_hirshfeld_moment_muB": 0.0}, "Al": {"atoms": 10, "mean_bader_charge_e": 2.1, "mean_hirshfeld_moment_muB": 0.0}}}, "net_bader_charge_e_per_nm2": {"Cl": -2.2}}, "notes": ["From the bottom up, the repeat's layers of atoms around the Cl are 5 Al + 5 Ru / 5 Al + 5 Ru / 1 Cl / 4 Al + 4 Ru + 1 Cl / 5 Al + 5 Ru / 5 Al + 5 Ru, with 2.1, 1.6, 0.6, 2.1 and 2.1 Å between their mean heights. The plane there that the fewest bonds between the leads' atoms cross has 79% as many as in the lower crystal, counting a bond as fading from 2.66 to 2.97 Å.", "r²SCAN found moments of up to 0.4 μB in the stack, 0.9 μB in the lower half and 0.4 μB in the upper half, counting the slab's far faces. The other methods' single points lost them, so those moments may be an artefact of r²SCAN."], "structure": {"about": "The relaxed slab. Its first 20 atoms and its next 20 are perfect crystal, which the lower and the upper lead continue.", "cell_A": [[7.3069, 0.0, 0.0], [2.4356, 8.6113, 0.0], [0.0, 0.0, 33.0]], "atoms_A": [["Al", 7.307, 2.583, 8.609], ["Al", 2.436, 6.028, 8.609], ["Al", 2.436, 0.861, 8.609], ["Al", 4.871, 4.306, 8.609], ["Al", 7.307, 7.75, 8.609], ["Ru", 4.871, 1.722, 8.609], ["Ru", 7.307, 5.167, 8.609], ["Ru", 0.0, 0.0, 8.609], ["Ru", 2.436, 3.445, 8.609], ["Ru", 4.871, 6.889, 8.609], ["Al", 6.089, 0.861, 6.5], ["Al", 1.218, 4.306, 6.5], ["Al", 3.653, 7.75, 6.5], ["Al", 3.653, 2.583, 6.5], ["Al", 6.089, 6.028, 6.5], ["Ru", 3.653, 0.0, 6.5], ["Ru", 6.089, 3.445, 6.5], ["Ru", 8.525, 6.889, 6.5], ["Ru", 1.218, 1.722, 6.5], ["Ru", 3.653, 5.167, 6.5], ["Ru", 1.213, 1.748, 23.475], ["Ru", 8.52, 6.914, 23.475], ["Ru", 6.085, 3.47, 23.475], ["Ru", 3.649, 0.025, 23.475], ["Ru", 3.649, 5.192, 23.475], ["Al", 6.085, 0.886, 23.475], ["Al", 6.085, 6.053, 23.475], ["Al", 3.649, 2.609, 23.475], ["Al", 3.649, 7.775, 23.475], ["Al", 8.52, 4.331, 23.475], ["Ru", 7.303, 0.025, 25.585], ["Ru", 7.303, 5.192, 25.585], ["Ru", 4.867, 1.748, 25.585], ["Ru", 4.867, 6.914, 25.585], ["Ru", 2.431, 3.47, 25.585], ["Al", 7.303, 7.775, 25.585], ["Al", 4.867, 4.331, 25.585], ["Al", 2.431, 0.886, 25.585], ["Al", 2.431, 6.053, 25.585], ["Al", 7.303, 2.609, 25.585], ["Al", 3.666, 7.752, 14.953], ["Al", 3.534, 2.67, 14.821], ["Al", 6.064, 6.024, 14.972], ["Al", 6.23, 0.743, 14.661], ["Al", 8.504, 4.322, 14.876], ["Ru", 8.497, 6.877, 14.991], ["Ru", 1.215, 1.728, 14.974], ["Ru", 3.622, 5.166, 15.001], ["Ru", 3.718, 0.046, 14.986], ["Ru", 6.055, 3.408, 14.931], ["Al", 2.434, 6.023, 12.855], ["Al", 2.438, 0.876, 12.865], ["Al", 4.859, 4.325, 12.858], ["Al", 7.314, 7.738, 12.833], ["Al", 7.304, 2.575, 12.819], ["Ru", 7.283, 5.159, 12.834], ["Ru", 2.489, 8.573, 12.727], ["Ru", 2.412, 3.465, 12.764], ["Ru", 4.883, 6.914, 12.866], ["Ru", 4.853, 1.731, 12.808], ["Al", 8.506, 4.319, 10.693], ["Al", 3.687, 7.727, 10.68], ["Al", 3.653, 2.583, 10.688], ["Al", 6.082, 6.034, 10.722], ["Al", 6.082, 0.869, 10.692], ["Ru", 6.082, 3.449, 10.714], ["Ru", 8.527, 6.892, 10.717], ["Ru", 1.219, 1.719, 10.713], ["Ru", 3.653, 5.165, 10.723], ["Ru", 3.659, 0.003, 10.719], ["Ru", 4.849, 6.945, 17.104], ["Ru", 2.35, 3.464, 17.084], ["Ru", 7.253, 0.011, 17.061], ["Ru", 7.256, 5.082, 17.085], ["Al", 2.415, 6.072, 17.129], ["Al", 7.27, 7.594, 17.15], ["Al", 4.783, 4.449, 17.106], ["Al", 2.388, 0.817, 17.103], ["Ru", 3.67, 5.172, 19.246], ["Ru", 1.175, 1.743, 19.208], ["Ru", 8.491, 6.918, 19.247], ["Ru", 6.106, 3.46, 19.235], ["Ru", 3.616, 0.03, 19.257], ["Al", 1.282, 4.42, 19.364], ["Al", 6.072, 0.798, 19.371], ["Al", 6.073, 6.053, 19.231], ["Al", 3.618, 2.624, 19.263], ["Al", 3.617, 7.759, 19.219], ["Ru", 2.431, 3.463, 21.388], ["Ru", 0.027, 0.019, 21.383], ["Ru", 7.288, 5.194, 21.383], ["Ru", 4.869, 1.773, 21.354], ["Ru", 4.869, 6.923, 21.363], ["Al", 7.309, 2.603, 21.386], ["Al", 7.313, 7.782, 21.387], ["Al", 4.852, 4.348, 21.387], ["Al", 2.444, 0.896, 21.39], ["Al", 2.435, 6.057, 21.371], ["Cl", 7.499, 2.831, 17.476], ["Cl", 5.234, 1.556, 16.542]]}, "run_times": ["r²SCAN relaxation of a bulk crystal, in our DFT code (2 atoms): 8 s on 16 vCPUs (AMD EPYC).", "r²SCAN relaxation of the bulk crystals on their common plane lattice, in our DFT code (2 atoms): 12 s on 16 vCPUs (AMD EPYC).", "search for the stack's forms with the learned potentials PET-MAD-XS and PET-MAD, 4 runs (100 atoms): 1,245 to 1,823 s each on 16 vCPUs (AMD EPYC).", "r²SCAN relaxation of the stack, in our DFT code, 12 runs (98 to 100 atoms): 94 to 462 s each on 16 vCPUs (AMD EPYC, Intel Xeon).", "r²SCAN single point of a strained bulk crystal, in our DFT code (2 atoms): 20 s on 16 vCPUs (AMD EPYC).", "r²SCAN single point, in our DFT code, 5 runs (40 to 100 atoms): 565 to 2,059 s each on 16 vCPUs (AMD EPYC, Intel Xeon).", "search for the weakest cut with the learned potentials PET-MAD-XS and PET-MAD, 2 runs (100 atoms): 130 to 166 s each on 16 vCPUs (AMD EPYC).", "r²SCAN relaxation of one of the parted halves, in our DFT code, 13 runs (40 to 60 atoms): 31 to 216 s each on 16 vCPUs (AMD EPYC, Intel Xeon).", "PBEsol relaxation of a bulk crystal, in our DFT code (2 atoms): 9 s on 16 vCPUs (AMD EPYC).", "PBEsol single point, in our DFT code, 2 runs (40 to 60 atoms): 124 to 153 s each on 16 vCPUs (AMD EPYC, Intel Xeon).", "RPBE relaxation of a bulk crystal, in our DFT code (2 atoms): 11 s on 16 vCPUs (AMD EPYC).", "RPBE single point, in our DFT code, 2 runs (40 to 60 atoms): 264 to 301 s each on 16 vCPUs (AMD EPYC, Intel Xeon).", "PBEsol single point, in our DFT code (100 atoms): 132 s on 32 vCPUs (AMD EPYC).", "RPBE single point, in our DFT code (100 atoms): 294 s on 32 vCPUs (Intel Xeon).", "r²SCAN transmission in our DFT code, 2 runs (200 atoms): 874 to 1,095 s each on 32 vCPUs (AMD EPYC, Intel Xeon).", "PBEsol transmission in our DFT code (200 atoms): 639 s on 32 vCPUs (AMD EPYC).", "LAK transmission in our DFT code (200 atoms): 1,906 s on 32 vCPUs (Intel Xeon)."]}